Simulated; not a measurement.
{"formula": "TaVW2", "space_group": "Fm-3m", "property": "relaxed structure and formation energy", "method": {"name": "r²SCAN", "program": "dft", "known_error": "On alloys and other crystals with few anions or none in our tests, it missed measured formation enthalpies by 0.05 eV per atom and volumes by 1.5% on average. Its competing phases and elements may have used any of our builds. Put on one zero, their energies agreed within 0.13 meV per atom in nine of ten, but about one magnetic run in fifty ended in another state."}, "notes": ["A learned potential took the relaxation's first steps, and DFT finished it. No distortion of lower symmetry was looked for, except any that an order of spins or orbitals brings, so the crystal may be unstable against one.", "The values with spin–orbit coupling rest on a further run, with no atom moved. All the others leave it out.", "The hull is built from a list of measured and predicted phases of these elements, in the same method. Most of those were relaxed by a learned potential and then loosely by DFT, which in a few left the potential's cell as it was.", "In our tests the cohesive energies of 22 transition metals missed by 0.4 eV per atom on average, and a compound carries its elements' errors in proportion.", "The states at the Fermi level are averaged over about 0.1 eV.", "The formation energy is relative to bcc Ta, bcc V and bcc W.", "Our list of phases has no other structure of this formula, so none was compared."], "values": {"formation_energy_eV_per_atom": -0.039, "energy_above_hull_meV_per_atom": 93, "cohesive_energy_eV_per_atom": 7.18, "band_gap_eV": 0.0, "states_at_fermi_level_per_eV_per_atom": 0.81, "unenhanced_sommerfeld_coefficient_mJ_per_K2_per_mol_of_atoms": 1.91, "density_g_per_cm3": 15.89, "volume_Å3_per_atom": 15.66, "magnetic_order": "none", "formation_energy_with_spin_orbit_eV_per_atom": -0.029, "band_gap_with_spin_orbit_eV": 0.0, "states_at_fermi_level_with_spin_orbit_per_eV_per_atom": 0.81, "dimensions_of_bonding": 3, "is_polar": false, "nearest_neighbours_Å": {"Ta–W": 2.73, "V–W": 2.73}, "neighbours": {"Ta": "8 W at 2.73 Å and 6 V at 3.15 Å", "V": "8 W at 2.73 Å and 6 Ta at 3.15 Å", "W": "4 Ta at 2.73 Å, 4 V at 2.73 Å and 6 W at 3.15 Å"}, "lowest_mixture_of_other_formulas": [{"formula": "TaW2", "space_group": "I4/mmm", "share_of_atoms": 0.375, "formation_energy_eV_per_atom": -0.119, "structure_is_from": "OQMD"}, {"formula": "Ta2V3W", "space_group": "R-3m", "share_of_atoms": 0.375, "formation_energy_eV_per_atom": -0.171, "structure_is_from": "Alexandria"}, {"formula": "VW3", "space_group": "Fm-3m", "share_of_atoms": 0.25, "formation_energy_eV_per_atom": -0.092, "structure_is_from": "the Materials Project"}], "energy_above_that_mixture_meV_per_atom": 93}, "structure": {"cell": {"a": 6.304}, "sites": [["Ta", "4a", 0, 0, 0], ["V", "4b", 0.5, 0.5, 0.5], ["W", "8c", 0.25, 0.25, 0.25]], "relaxed_in": "r²SCAN", "before_relaxation": {"source": "a calculated one from the Alexandria database", "space_group": "Fm-3m", "cell": {"a": 6.342}, "sites": [["Ta", "4a", 0, 0, 0], ["V", "4b", 0.5, 0.5, 0.5], ["W", "8c", 0.25, 0.25, 0.25]]}}, "notes_on_the_results": {"notes": ["No lower state came from starting with parallel or opposed spins."]}, "run_times": {"relaxation_and_ground_state": ["The learned potential PET-OMat, first guess at the structure, which DFT may not use (4 atoms): 9 s on 4 vCPUs (AMD EPYC).", "r²SCAN single point, 12 runs: from 5 s (4 atoms, 8×8×8 k-mesh, light settings) to 20 s (8 atoms, 256 k-points, spin-polarised, light settings) on 4 vCPUs (Intel Xeon), summing to 1.8 min.", "r²SCAN relaxation, 2 runs (4 atoms, 4 steps): 8 s (9×9×9 k-mesh) and 15 s (15×15×15 k-mesh) on 4 vCPUs (Intel Xeon).", "r²SCAN single point with band energies (4 atoms, 9×9×9 k-mesh, bands at 132 k-points): 9 s on 4 vCPUs (Intel Xeon).", "r²SCAN single point with density of states (4 atoms, 13×13×13 k-mesh): 13 s on 4 vCPUs (Intel Xeon).", "r²SCAN+SOC single point with density of states (4 atoms, 13×13×13 k-mesh): 10 s on 16 vCPUs (Intel Xeon).", "Together these used 14 vCPU-minutes."]}}